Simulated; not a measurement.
{"film": "amorphous In–Ga–Zn oxide (In:Ga:Zn = 2:3:1)", "defect": "one added H", "method": "Plane-wave PAW DFT in VASP 6.6.1, with the potentials In_d, Ga_d_GW, Zn, O and H, at 450 eV, in a periodic amorphous cell of about 72 metal atoms, made self-consistent at the one k-point (¼, ¼, ¼). Each run begins with a rough one in PBEsol, which in a charged cell gives a BRMIX warning, as it starts from neutral atoms. Every run is a single point at a structure that r²SCAN relaxed in our DFT code, in a cell that a learned potential had quenched. A defect's structure is a minimum from a search about one site. It needn't be the lowest there, nor its charge the stable one. The cell has one defect for about 100 O, and a uniform background cancels any charge. Its O are matched to the perfect film's by the least movement, which also names any vacant site, and a distance from the defect is from the nearest of that site and its H. r²SCAN and LAK are meta-GGAs, and HSE06 is a screened hybrid. A shift is a core electron's binding energy, as XPS sees it, less its element's mean in the perfect cell. An initial-state shift has no hole, and is that of the depth of r²SCAN's 1s level, for the metals too. A shift with the hole comes from the cost in total energy of taking an electron from one atom's O 1s, In 3d, Ga 2p or Zn 2p shell and out of the cell, while the valence electrons relax, without spin, and the atoms and the other core electrons are held. That cost less the 1s level's depth is set against its mean over eight O, or two atoms of that metal, drawn at random from the perfect cell, and the difference is added to the initial-state shift. A defect's cell is aligned with the perfect one on the levels of the half of the atoms that lie furthest from the defect. The atoms described are any hydroxyl's O, the nearest metal to any H on metal and, where electrons are trapped, the nearby metal or pair of metals whose spheres gain most s electrons in r²SCAN. Beside an H, those must also match the metals that hold the electrons in our DFT code. If that leaves no O or no metal, the most changed one is added, which is that within 4 Å whose 1s level the defect moves most, up or down. In, Ga and Zn count as bonded to O within 2.65, 2.35 and 2.5 Å, and to H within 2.45, 2.2 and 2.25, and H to O within 1.3.", "film's_making": "The film is modelled by 8 cubic, periodic and stoichiometric cells of 174 atoms, with no surface and no hydrogen of their own. A learned potential cooled each from a melt, at 10 K/ps from 1,900 to 700 K, at no pressure. r²SCAN relaxed the cells to zero pressure, though a cube keeps a shear stress of about 1 GPa, and aged them: it put a vacancy (neutral, and +2) or a proton at each O, or a hydride beside each metal atom, relaxed, undid that and relaxed again, and kept any form that was over 0.04 eV lower with no O–O or metal–metal bond. A wider search can still find lower ones. A sputtered or ALD film isn't made so, and its structure may differ.", "known_errors": "An initial-state shift can have the wrong sign beside a defect: in our first 450 or so defects, r²SCAN's hole added 0.4 to 1.0 eV at a hydroxyl, and took 0.3 to 1.0 eV from a metal with trapped electrons, 0.2 ± 0.1 from a hydride's metal and 0.1 ± 0.2 from an O beside a vacancy. Beside a charged defect that was alone, with no free carriers, the shifts would be roughly 0.2 eV higher for each positive charge and lower for each negative one, which can be 100% of them, and that isn't added. The few drawn atoms leave the zero of the shifts with a hole unsure by about 0.04 eV, or 8% of a shift of 0.5 eV. In five defects' cells, a cutoff of 600 eV or four k-points moved r²SCAN's shifts by at most 0.01 eV, or 2% of their mean size. Between gases, such shifts were within about 5% of those of PySCF with all electrons, though each metal had only two or three gases. No larger cell was tried, and no second code has repeated a film.", "lab_check": "Against hydroxyls' measured O 1s shifts in eight crystalline hydroxides and oxyhydroxides, r²SCAN's were 14% (0.16 eV) off on average, mostly too small, which passes our bar of 25%. LAK's and HSE06's were 12% off. In amorphous InGaZnO₄, ZnGa₂O₄ and ZnAl₂O₄, seven separations of O 1s from a metal's line, less the same in that metal's own oxide, were 92% (0.23 eV) off in r²SCAN, which misses that bar, though the sources themselves scatter by 0.1 to 0.3 eV. The shifts of metal–metal bonds in GaSe and InSe had the right sign and were 33% too small, but are too few for a test. No shift at a vacancy or a hydride was checked.", "series": "XPS shifts: added H atoms in amorphous In–Ga–Zn oxide (In:Ga:Zn = 2:3:1)", "cell": {"name": "cell 1, site 162", "atoms_with_no_defect": "In24 Ga36 Zn12 O102", "side_Å": 13.03, "film's_density_g/cm³": 5.81}, "charge": "−1", "hydrogen_is": "H on metal", "atoms_within_4_Å_of_the_defect_or_described_below,_by_their_numbers_in_this_cell,_xyz_in_Å": "H 174: 0.00 0.00 0.00; In 17: 0.24 1.75 -0.28; Ga 43: 0.69 -1.68 0.27; O 166: 1.14 -1.35 -1.52; O 128: -0.50 -1.60 1.69; O 106: -1.94 1.47 -0.75; O 134: -1.01 1.28 1.99; O 144: 2.35 1.06 -0.38; Zn 66: -2.29 -0.22 -1.68; O 162: 2.37 -1.35 1.07; Ga 38: -0.41 -0.23 2.94; In 11: -2.77 0.69 1.10; Ga 27: 2.80 -0.51 -1.34; O 117: -3.00 -1.05 -0.04; O 74: 0.49 3.33 1.11; O 163: -1.59 -1.54 -2.78; O 158: 0.75 3.00 -1.88; O 126: 1.36 0.36 3.38; O 110: 1.22 -3.52 0.22; In 13: -2.46 -2.47 1.38; In 4: 0.36 -1.35 -3.51; Ga 37: 2.84 -0.44 2.58; O 111: 0.20 0.79 -3.81", "about_this_form": ["This form came from a search for H on metal, which usually isn't the lowest at this charge: in r²SCAN a hydroxyl beside a metal–metal bond is often lower."], "atoms": [{"line": "O 1s of atom 166", "is": "the most changed O within 4 Å", "neighbours_(and_how_many_O_each_metal_has)": "Ga at 1.87 Å (5 O), Ga at 1.87 Å (4 O), In at 2.14 Å (6 O)", "from_the_defect_Å": 2.33, "in_the_perfect_film": "Ga at 1.84 Å (4 O), Ga at 1.90 Å (5 O), In at 2.27 Å (6 O)", "moved_from_there_Å": 0.48, "initial-state_shift_in_r²SCAN_eV": -0.57, "of_which_the_change_from_the_perfect_film_eV": -0.64, "shift_with_the_hole_eV": {"r²SCAN": -0.55, "LAK": -0.55, "HSE06": -0.56}}, {"line": "In 3d of atom 17", "is": "the nearest metal to an H on metal", "neighbours": "O at 2.10, 2.12, 2.22, 2.25 and 2.64 Å; H at 1.79 Å; nearest metal Ga at 3.25 Å", "from_the_defect_Å": 1.79, "in_the_perfect_film": "O at 2.09, 2.12, 2.13, 2.15 and 2.36 Å; nearest metal Ga at 3.18 Å", "moved_from_there_Å": 0.1, "initial-state_shift_in_r²SCAN_eV": 0.11, "of_which_the_change_from_the_perfect_film_eV": -0.35, "shift_with_the_hole_eV": {"r²SCAN": -0.08, "LAK": -0.06, "HSE06": -0.08}}], "other_atoms_within_4_Å": {"columns": "the atom (and its neighbours), its distance from the defect in Å, its initial-state shift in r²SCAN, and the change in that from the perfect film, in eV", "rows": ["Ga 43 (4 O and 1 H, was 4 O) 1.83 -0.13 -0.11", "O 128 (InGa2) 2.38 -0.06 -0.35", "O 106 (In2Zn2) 2.55 -0.09 -0.42", "O 134 (In2Ga2) 2.58 -0.01 -0.43", "O 144 (InGa2) 2.61 -0.61 -0.41", "Zn 66 (4 O) 2.85 -0.08 0.01", "O 162 (InGa2) 2.93 -0.07 -0.12", "Ga 38 (4 O) 2.98 0.07 -0.23", "In 11 (5 O) 3.06 0.01 -0.25", "Ga 27 (5 O) 3.15 -0.22 -0.24", "O 117 (In2Zn2) 3.18 -0.54 -0.04", "O 74 (InGa2) 3.55 0.19 0.02", "O 163 (In2Zn) 3.56 -0.75 -0.08", "O 158 (In3) 3.62 -0.40 -0.01", "O 126 (Ga3) 3.66 0.85 -0.01", "O 110 (InGa2) 3.73 -0.28 -0.34", "In 13 (6 O) 3.75 -0.45 -0.11", "In 4 (6 O) 3.78 -0.66 -0.15", "Ga 37 (4 O) 3.87 0.25 -0.01", "O 111 (In3) 3.90 -0.46 -0.02"]}, "initial-state_shifts_in_r²SCAN_of_the_cell's_102_O": {"mean_change_from_the_perfect_film_of_the_13_within_4_Å_eV": -0.22, "greatest_eV": {"here": 1.18, "at_the_same_sites_in_the_perfect_film": 1.22}, "number_over_+0.8_eV": {"here": 4, "at_the_same_sites_in_the_perfect_film": 3}}, "rough_addition_to_the_shifts_beside_the_defect_if_it_were_alone,_with_no_background_or_free_carriers,_as_a_point_charge_in_the_film's_calculated_static_permittivity_eV": -0.2, "mean_seconds_for_one_hole_on_16_vCPUs,_with_the_last_two_starting_from_r²SCAN's_orbitals": {"the start in PBEsol": 190, "r²SCAN": 366, "LAK": 439, "HSE06": 2524}, "run_times": ["r²SCAN ground state, with core levels and field gradients, in VASP, 2 runs (174 to 175 atoms): 530 to 1,244 s each on 16 vCPUs (AMD EPYC, Intel Xeon).", "single points with a core hole in r²SCAN, then LAK, then HSE06, in VASP, 2 runs (175 atoms): 3,107 to 3,934 s each on 16 vCPUs (AMD EPYC, Intel Xeon).", "LAK ground state, with core levels and field gradients, in VASP (175 atoms): 688 s on 16 vCPUs (Intel Xeon).", "HSE06 ground state, with core levels and field gradients, in VASP (175 atoms): 2,417 s on 16 vCPUs (AMD EPYC)."]}